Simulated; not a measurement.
{"formula": "Ti5Ta4Nb2", "space_group": "P-1", "property": "Bader charges", "method": {"name": "r²SCAN, with Bader's analysis of the density", "program": "our DFT code", "known_error": "In our tests on over 100 crystals, our DFT code's and VASP's mean charges of an element differed by 0.01 e in the median, and by about 0.3 e at most, in perchlorates, where our DFT code's match a calculation with all the electrons."}, "notes": ["Sites are numbered by element in the order of the structure's list, and are given only where an element's atoms differ by 0.05 e or more.", "A Bader charge is not an oxidation state: in a salt it's usually smaller, and in an alloy it also counts how the atoms share the space.", "Our own script averages the atoms' charges, and gives any maximum of the density on a bond between two like atoms of a non-metal or metalloid to those atoms.", "Electrons between the atoms, as in an electride, count as an atom's unless the density has a maximum there.", "The values leave out spin–orbit coupling.", "The remaining notes are on the crystal's structure and ground state.", "r²SCAN can give a metal moments that are too large, or that the real one lacks, and can choose the wrong order."], "caution": "The crystal's structure or ground state is in some doubt; see the notes after the results.", "values": {"mean_charges_e": {"Ti": 0.57, "Ta": -0.51, "Nb": -0.42}, "charges_of_unlike_sites_e": {"Ti1": 0.74, "Ti2": 0.48, "Ti3": 0.59, "Ta1": -0.43, "Ta2": -0.59}, "mean_basin_volumes_Å3": {"Ti": 14.2, "Ta": 20.9, "Nb": 20.1}}, "structure": {"cell": {"a": 2.809, "b": 7.184, "c": 9.787, "alpha": 92.32, "beta": 95.69, "gamma": 96.99}, "sites": [["Ti", "1a", 0, 0, 0], ["Ti", "2i", -0.0018, 0.8137, 0.4513], ["Ti", "2i", 0.4618, 0.0931, 0.2792], ["Ta", "2i", 0.1995, 0.6362, 0.9085], ["Ta", "2i", 0.2727, 0.4589, 0.3629], ["Nb", "2i", 0.3837, 0.2707, 0.8211]], "relaxed_in": "r²SCAN", "starting_structure": "a calculated one from the Alexandria database"}, "ground_state": {"method": "r²SCAN", "program": "our DFT code", "energy_above_hull_meV_per_atom": 58, "magnetic_order": "ferrimagnetic", "kind_of_order_is_decided_in_this_method": false}, "notes_on_the_results": {"notes": ["The remaining notes are on the crystal's structure and ground state.", "The magnetic order is undecided, since the lowest states are too close to rank with confidence."]}, "run_times": {"this_property": ["Our DFT code, r²SCAN single point with Bader charges (11 atoms, 576 k-points, spin-polarised): 99 s on 16 vCPUs (AMD EPYC)."]}}